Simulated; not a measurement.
{"formula": "NiCo3F8", "space_group": "P1", "property": "altermagnetism and spin splitting", "method": {"name": "r²SCAN+U (U = 2.4 eV on Ni and 2.3 eV on Co)", "program": "dft", "known_error": "Its classing of a given order agreed with a second analysis for all 137 antiferromagnets in our tests, so it is as sure as the calculated order and structure."}, "notes": ["The remaining notes are on the crystal's structure and ground state.", "In our tests on five chlorides and bromides, the gap in r²SCAN with a U was up to 1.5 eV too narrow. We have tested no fluoride, whose gap may be several eV too narrow.", "r²SCAN+U can choose the wrong magnetic order, or give one to a crystal that really has none.", "With a U, an order of the d orbitals can distort a crystal far more than it really does."], "caution": "The crystal's structure or ground state is in some doubt; see the notes after the results.", "values": {"is_altermagnet": false, "largest_spin_moment_within_a_sphere_μB": 2.58}, "structure": {"cell": {"a": 4.025, "b": 6.686, "c": 6.687, "alpha": 72.41, "beta": 89.86, "gamma": 72.83}, "sites": [["Ni", "1a", 0, 0, 0], ["Co", "1a", 0.5892, 0.8041, 0.3954], ["Co", "1a", 0.6883, 0.6162, 0.9946], ["Co", "1a", 0.8983, 0.1908, 0.4], ["F", "1a", 0.0602, 0.8771, 0.3334], ["F", "1a", 0.1554, 0.6859, 0.9923], ["F", "1a", 0.4315, 0.1265, 0.4021], ["F", "1a", 0.5308, 0.9387, 0.0479], ["F", "1a", 0.6702, 0.6783, 0.6936], ["F", "1a", 0.7383, 0.5279, 0.3181], ["F", "1a", 0.8569, 0.2787, 0.0727], ["F", "1a", 0.9381, 0.1282, 0.7022]], "relaxed_in": "r²SCAN+U (U = 2.4 eV on Ni and 2.3 eV on Co)", "starting_structure": "a calculated one from the Alexandria database"}, "ground_state": {"method": "r²SCAN+U", "program": "dft", "energy_above_hull_meV_per_atom": 109, "magnetic_order": "antiferromagnetic"}, "notes_on_the_results": {"notes": ["In the calculated order, spins are opposed in half of the Co2–Ni pairs at 3.18 Å and in half of the Co1–Co3 pairs at 3.19 Å. An element's sites are numbered as they come in the structure. The real crystal's pattern can be another.", "It isn't an altermagnet, since a translation takes one spin's atoms to the other's, which makes the two spins' bands the same at every k-point. None of the orders that were searched is one.", "The remaining notes are on the crystal's structure and ground state.", "The crystal's structure is within 0.1 Å of space group Cm.", "The crystal's relaxation began in space group Cm with 12 atoms in the primitive cell, and didn't keep that symmetry."]}}